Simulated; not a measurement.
{"formula": "C18H20N8NiO2", "space_group": "P-1", "property": "Bader charges", "method": {"name": "r²SCAN+rVV10, with Bader's analysis of the density", "program": "our DFT code", "known_error": "In our tests on over 100 crystals, our DFT code's and VASP's mean charges of an element differed by 0.01 e in the median, and by about 0.3 e at most, in perchlorates, where our DFT code's match a calculation with all the electrons."}, "notes": ["Sites are numbered by element in the order of the structure's list, and are given only where an element's atoms differ by 0.05 e or more.", "A Bader charge is not an oxidation state: in a salt it's usually smaller, and in an alloy it also counts how the atoms share the space.", "Our own script averages the atoms' charges, and gives any maximum of the density on a bond between two like atoms of a non-metal or metalloid to those atoms.", "The remaining notes are on the crystal's structure and ground state.", "In a crystal of molecules, the gap in r²SCAN+rVV10 was typically 35 to 45% narrower than by G₀W₀ in our tests."], "structure": {"cell": {"a": 4.464, "b": 10.247, "c": 10.603, "alpha": 110.41, "beta": 100.82, "gamma": 89.9}, "sites": [["Ni", "1a", 0, 0, 0], ["C", "2i", 0.0978, 0.1691, 0.1394], ["C", "2i", 0.1612, 0.6435, 0.4628], ["C", "2i", 0.1493, 0.8574, 0.4055], ["C", "2i", 0.2349, 0.0505, 0.897], ["C", "2i", 0.2617, 0.7983, 0.5171], ["C", "2i", 0.2992, 0.6435, 0.2503], ["C", "2i", 0.3213, 0.6134, 0.0106], ["C", "2i", 0.4031, 0.5686, 0.122], ["C", "2i", 0.4186, 0.5454, 0.8893], ["O", "2i", 0.4148, 0.1815, 0.452], ["N", "2i", 0.16, 0.2751, 0.2309], ["N", "2i", 0.2454, 0.5748, 0.3298], ["N", "2i", 0.2626, 0.7778, 0.2827], ["N", "2i", 0.3884, 0.0787, 0.8316], ["H", "2i", 0.0861, 0.3693, 0.5462], ["H", "2i", 0.1002, 0.1481, 0.6179], ["H", "2i", 0.1654, 0.8521, 0.6075], ["H", "2i", 0.1769, 0.6995, 0.0177], ["H", "2i", 0.2351, 0.9656, 0.4358], ["H", "2i", 0.2335, 0.4675, 0.2914], ["H", "2i", 0.2741, 0.5944, 0.5339], ["H", "2i", 0.3617, 0.8315, 0.2329], ["H", "2i", 0.3389, 0.2037, 0.37], ["H", "2i", 0.3515, 0.5811, 0.8039]], "relaxed_in": "r²SCAN+rVV10", "starting_structure": "a measured one from the Crystallography Open Database"}, "values": {"mean_charges_e": {"Ni": 0.8, "C": 0.46, "O": -1.18, "N": -1.4, "H": 0.22}, "charges_of_unlike_sites_e": {"C1": 0.87, "C2": 0.34, "C3": 0.34, "C4": 0.85, "C5": 0.55, "C6": 1.26, "C7": 0.0, "C8": -0.01, "C9": -0.01, "N1": -1.49, "N2": -1.33, "N3": -1.32, "N4": -1.45, "H1": 0.06, "H2": 0.07, "H3": 0.07, "H4": 0.1, "H5": 0.1, "H6": 0.52, "H7": 0.04, "H8": 0.54, "H9": 0.61, "H10": 0.08}, "mean_basin_volumes_Å3": {"Ni": 12.1, "C": 9.2, "O": 15.0, "N": 17.4, "H": 4.9}}, "ground_state": {"method": "r²SCAN+rVV10", "program": "our DFT code", "energy_above_hull_meV_per_atom": 203, "magnetic_order": "none"}, "notes_on_the_results": {"notes": ["The remaining notes are on the crystal's structure and ground state.", "Its volume ends 5% smaller than in the measured structure from which it began. The calculation leaves out thermal and zero-point expansion."]}, "run_times": {"this_property": ["Our DFT code, r²SCAN+rVV10 single point with Bader charges (49 atoms, 112 k-points): 28 s on 16 vCPUs (AMD EPYC)."]}}